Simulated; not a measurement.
{"formula": "Y3Ni2Al6", "space_group": "Im-3m", "property": "optical response and colour of a metal", "method": {"name": "r²SCAN", "program": "dft", "known_error": "In our tests on 21 metals, its reflectance near 633 nm missed the measured one by 4 percentage points in the median, but by 19 to 28 in copper, TiN and AuAl₂, and in an earlier test by 38 in VN."}, "notes": ["The spectrum is that of independent particles, without local fields or spin–orbit coupling. The free electrons' damping isn't calculated, but taken as 0.1 eV. The transitions between bands are smeared by 0.1 eV, and their lifetimes, which would smooth peaks and dips, are left out.", "A reflectance is a flat surface's at normal incidence, and the colour is that of its mirror reflection in daylight. They and ε are means over polarisations. The film is free-standing and has that mean ε, and the sunlight is AM1.5G. The sphere is far smaller than the wavelength, and a value for a range is a mean over photon energy. The dip is the lowest clear local minimum from 390 to 750 nm, and its place is only rough.", "The lowest plasmon is taken as the first energy at which ε₁ rises through zero with an ε₂ under 2, or under 5 if that zero is sharp. The strongest peak of energy loss can lie far higher. Over 8 eV ε₁ often grazes zero, so the plasmon can be many eV wide, and another zero could have counted. Its energy hasn't been tested against measurement."], "structure": {"cell": {"a": 9.283}, "sites": [["Y", "12e", 0.2698, 0, 0], ["Ni", "8c", 0.25, 0.25, 0.25], ["Al", "24h", 0, 0.3295, 0.3295]], "relaxed_in": "r²SCAN", "starting_structure": "a calculated one from the Alexandria database"}, "values": {"unscreened_plasma_energy_of_free_electrons_eV": 2.19, "lowest_plasmon_eV": 15.01, "interband_onset_eV": null, "reflectance_percent": {"450 nm": 59, "550 nm": 50, "633 nm": 57, "650 nm": 59}, "permittivity_at_633_nm": {"ε1": -2.0, "ε2": 22}, "dip_in_reflectance": {"wavelength_nm": 550, "reflectance_percent": 50}, "interband_ε2": {"0.5 eV": 53, "0.75 eV": 58, "1 eV": 33, "1.25 eV": 35, "1.5 eV": 33, "2 eV": 21, "3 eV": 16, "5 eV": 6.9}, "plasmonic_quality_−ε1/ε2_at_633_nm": 0.09, "colour_CIELAB": {"L*": 78, "a*": 4, "b*": -5, "C*": 6}, "sunlight_absorbed_by_an_opaque_piece_percent": 42, "daylight_through_a_10_nm_film_percent": 21, "absorption_of_a_small_sphere_in_water_um2_per_um3": {"400 to 700 nm": 13, "700 to 1350 nm": 3.9}, "mean_interband_ε2_from_800_to_2500_nm": 42}, "ground_state": {"method": "r²SCAN", "program": "dft", "energy_above_hull_meV_per_atom": 103, "magnetic_order": "none"}, "notes_on_the_results": {"notes": ["The mean ε₁ first rises through zero at 0.23 eV, but with an ε₂ of 65 that is too damped to count as a plasmon. The lowest zero that is sharp, or has little loss, is the plasmon at 15.01 eV.", "Up to 8 eV, the mean ε₂ of the transitions between bands has local peaks of 63 at 0.6 eV and 25 at 2.5 eV. It is already over 1 at 0.3 eV, the lowest energy that is looked at, so no onset is given. A clear window, in which it stays under 1 just above the plasmon, is looked for only where the plasmon lies under 5 eV.", "The absorption of a small sphere of it in water has no strong, clear peak between 0.5 and 5 eV, but rises to 77 μm² per μm³ by 5 eV. The sphere's plasmon needs ε₁ near −3.5 and a small ε₂."]}, "run_times": {"this_property": ["r²SCAN single point with independent-particle optics (22 atoms, 6×6×6 k-mesh, 255 bands, k·p interpolation between the k-points): 83 s on 4 vCPUs (AMD EPYC)."]}}